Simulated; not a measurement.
{"formula": "HfTiSi2", "space_group": "Pmc2_1", "property": "band gap", "method": {"name": "HSE06, without phonons or spin–orbit coupling, but for the values that name the coupling", "program": "dft", "known_error": "In our tests HSE06 closed several narrow gaps, of up to 0.3 eV, and an optical one of 0.75 eV. A zero can also be false where the real crystal has a lower symmetry."}, "values": {"band_gap_eV": 0.0, "band_gap_with_spin_orbit_eV": 0.0}, "structure": {"cell": {"a": 3.703, "b": 5.122, "c": 6.718}, "sites": [["Hf", "2a", 0, 0.1218, 0], ["Ti", "2b", 0.5, 0.3747, 0.3514], ["Si", "2a", 0, 0.3958, 0.6314], ["Si", "2b", 0.5, 0.1144, 0.7179]], "relaxed_in": "r²SCAN", "starting_structure": "a calculated one from the Alexandria database"}, "ground_state": {"method": "r²SCAN", "program": "dft", "energy_above_hull_meV_per_atom": 29, "band_gap_eV": 0.0, "band_gap_with_spin_orbit_eV": 0.0, "magnetic_order": "none"}, "notes_on_the_results": {"notes": ["The valence and conduction bands overlap, by at least 0.53 eV.", "When HSE06 is made self-consistent with spin–orbit coupling, any gap is still under 0.05 eV.", "The remaining notes are on the crystal's structure and ground state.", "Another structure of this formula, one from OQMD in space group Pmn2_1, lies 17 meV per atom below the crystal."]}, "run_times": {"this_property": ["HSE06 single point with band energies (8 atoms, 128 k-points, bands at 12 k-points): 22 s on 16 vCPUs (AMD EPYC).", "HSE06+SOC single point with band energies (8 atoms, 128 k-points, bands at 3 k-points): 4.0 min on 16 vCPUs (AMD EPYC).", "Together these used 69 vCPU-minutes."]}}